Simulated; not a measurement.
{"formula": "CoFe(PO4)2", "space_group": "P2_1/m", "property": "band gap", "method": {"name": "HSE06, without phonons or spin–orbit coupling", "program": "dft", "known_error": "In our tests on 44 magnetic insulators of 3d metals, HSE06 missed the measured gap, mostly an edge of absorption, by 0.7 eV on average, and was usually too wide."}, "notes": ["Whether the gap is direct is judged in the zone of the magnetic cell, which is twice as large as the crystal's primitive cell and folds its bands.", "Excitations within a partly filled d shell can absorb light far below this gap.", "The remaining notes are on the crystal's structure and ground state.", "r²SCAN+U can choose the wrong magnetic order, or give one to a crystal that really has none."], "values": {"band_gap_eV": 2.83, "gap_type": "direct", "least_direct_gap_eV": 2.83, "sizes_of_the_largest_moments_within_atomic_spheres_μB": {"Fe": 4.02, "Co": 3.05, "O": 0.14}}, "structure": {"cell": {"a": 4.807, "b": 5.821, "c": 9.728, "beta": 91.1}, "sites": [["Co", "2e", 0.0424, 0.25, 0.2274], ["Fe", "2e", 0.4467, 0.25, 0.7289], ["P", "2e", 0.6033, 0.25, 0.4051], ["P", "2e", 0.8929, 0.25, 0.9078], ["O", "2e", 0.2019, 0.25, 0.883], ["O", "2e", 0.2896, 0.25, 0.3759], ["O", "2e", 0.656, 0.25, 0.5587], ["O", "2e", 0.8437, 0.25, 0.0632], ["O", "4f", 0.2604, 0.5449, 0.163], ["O", "4f", 0.2507, 0.544, 0.6671]], "relaxed_in": "r²SCAN+U (U = 2.3 eV on Co and 2.5 eV on Fe)", "starting_structure": "a calculated one from the Materials Project"}, "ground_state": {"method": "r²SCAN+U", "program": "dft", "energy_above_hull_meV_per_atom": 31, "band_gap_eV": 1.58, "magnetic_order": "antiferromagnetic", "kind_of_order_is_decided_in_this_method": false}, "run_times": {"this_property": ["HSE06 single point with band energies (48 atoms, 18 k-points, bands at 6 k-points, spin-polarised): 65 s on 32 vCPUs (AMD EPYC)."]}}